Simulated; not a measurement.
{"formula": "C10H8N4O2", "space_group": "P-1", "property": "relaxed structure and formation energy", "method": {"name": "r²SCAN+rVV10", "program": "dft", "known_error": "On molecular and organic crystals with hydrogen in our tests, none with a Hubbard U, it put 14 formation energies 0.1 eV per atom below their measured enthalpies, and made volumes 5% too small, on average. Its competing phases and elements may have used any of our builds. Put on one zero, their energies agreed within 0.13 meV per atom in nine of ten, but about one magnetic run in fifty ended in another state."}, "notes": ["The hull is built from a list of measured and predicted phases of these elements, in the same method. Most of those were relaxed by a learned potential and then loosely by DFT, which in a few left the potential's cell as it was.", "The formation energy leaves out zero-point energy, which matters with so much hydrogen.", "The cohesive energy is relative to free atoms, and not to free molecules.", "An organic compound can lie far above the hull and still keep, since its bonds change only over high barriers.", "The groups are judged by their atoms' distances, and leave out bonds to metals.", "A label such as C1 counts that element's sites, in the structure's order.", "The formation energy is relative to graphite, H₂ molecules, O₂ molecules and N₂ molecules.", "Our list of phases has no other structure of this formula, so none was compared.", "In a crystal of molecules, the gap in r²SCAN+rVV10 was typically 35 to 45% narrower than by G₀W₀ in our tests."], "values": {"formation_energy_eV_per_atom": 0.056, "energy_above_hull_meV_per_atom": 439, "cohesive_energy_eV_per_atom": 4.97, "band_gap_eV": 2.15, "gap_is_direct": true, "least_direct_gap_eV": 2.15, "density_g_per_cm3": 1.53, "volume_Å3_per_atom": 9.78, "magnetic_order": "none", "covalent_groups_of_non_metals_per_formula_unit": {"C10H8N4O2": 1}, "dimensions_of_bonding": 0, "is_polar": false, "nearest_neighbours_Å": {"C–H": 1.08, "O–N": 1.25, "C–N": 1.32}, "neighbours": {"C1, C2, C3, C4, C5 and C8": "1 H at 1.08 Å and 2 C at 1.38 to 1.39 Å (C–C–C 116 to 119°)", "C6 and C10": "1 H at 1.08 Å, 1 N at 1.33 to 1.34 Å and 1 C at 1.39 Å (N–C–C 123°)", "C7 and C9": "2 N at 1.32 to 1.45 Å and 1 C at 1.38 to 1.39 Å", "H1, H2, H3, H4, H5, H6, H7 and H8": "1 C at 1.08 Å", "O1 and O2": "1 N at 1.25 to 1.26 Å", "N1 and N4": "2 C at 1.32 to 1.34 Å (116° apart)", "N2 and N3": "1 O at 1.25 to 1.26 Å, 1 N at 1.33 Å and 1 C at 1.45 Å"}, "lowest_mixture_of_other_formulas": [{"formula": "NH4CH2O2N", "space_group": "Ibam", "share_of_atoms": 0.458, "formation_energy_eV_per_atom": -0.731, "structure_is_from": "the Materials Project"}, {"formula": "C", "share_of_atoms": 0.333}, {"formula": "C3H6N6", "space_group": "P2_1/c", "share_of_atoms": 0.208, "formation_energy_eV_per_atom": -0.23}], "energy_above_that_mixture_meV_per_atom": 439}, "measured": ["Measured at an unlisted temperature: a = 6.231 Å, b = 8.198 Å, c = 10.300 Å, α = 99.17°, β = 95.29° and γ = 106.63° (Gowenlock et al., Journal of the Chemical Society, Perkin Transactions 2, 2000; COD 7213378). The relaxed volume is 4.6% smaller. In the measured cell, the relaxed fractional coordinates put every atom but H within 0.14 Å of its measured place, and every H within 0.38 Å. A measured place of H is often rough, above all where it was found with X-rays, which hardly see H and put it too near the atom that it is bonded to.", "Measured: volume 10.26 Å³/atom (293 K, diffraction)."], "structure": {"cell": {"a": 6.106, "b": 8.175, "c": 10.03, "alpha": 99.16, "beta": 93.88, "gamma": 106.85}, "sites": [["C", "2i", -0.0121, 0.2817, 0.4668], ["C", "2i", 0.0135, 0.148, 0.6605], ["C", "2i", 0.1203, 0.8131, 0.4397], ["C", "2i", 0.1208, 0.2448, 0.1102], ["C", "2i", 0.1527, 0.4228, 0.1304], ["C", "2i", 0.2269, 0.3316, 0.4753], ["C", "2i", 0.25, 0.2099, 0.6605], ["C", "2i", 0.3116, 0.1857, 0.1209], ["C", "2i", 0.3788, 0.5305, 0.1587], ["C", "2i", 0.4708, 0.692, 0.85], ["H", "2i", 0.0518, 0.8462, 0.9124], ["H", "2i", 0.0115, 0.4773, 0.1233], ["H", "2i", 0.0601, 0.9238, 0.2633], ["H", "2i", 0.1118, 0.6859, 0.6126], ["H", "2i", 0.3066, 0.8545, 0.4451], ["H", "2i", 0.2984, 0.0489, 0.1074], ["H", "2i", 0.3178, 0.4043, 0.4037], ["H", "2i", 0.3193, 0.7347, 0.8424], ["O", "2i", 0.2712, 0.7672, 0.1082], ["O", "2i", 0.353, 0.012, 0.7756], ["N", "2i", 0.3589, 0.2952, 0.5712], ["N", "2i", 0.3937, 0.1678, 0.7623], ["N", "2i", 0.4142, 0.7153, 0.1717], ["N", "2i", 0.4353, 0.521, 0.8334]], "relaxed_in": "r²SCAN+rVV10", "before_relaxation": {"source": "a measured one from the Crystallography Open Database", "space_group": "P-1", "cell": {"a": 6.231, "b": 8.198, "c": 10.3, "alpha": 99.17, "beta": 95.29, "gamma": 106.63}, "sites": [["C", "2i", 0.0046, 0.2826, 0.4677], ["C", "2i", 0.0241, 0.1627, 0.662], ["C", "2i", 0.1028, 0.7989, 0.4403], ["C", "2i", 0.119, 0.2498, 0.1152], ["C", "2i", 0.1544, 0.4273, 0.1343], ["C", "2i", 0.2346, 0.3233, 0.4775], ["C", "2i", 0.2544, 0.2129, 0.6612], ["C", "2i", 0.3036, 0.1897, 0.124], ["C", "2i", 0.3749, 0.532, 0.158], ["C", "2i", 0.4843, 0.6924, 0.8531], ["H", "2i", 0.033, 0.835, 0.893], ["H", "2i", 0.034, 0.47, 0.13], ["H", "2i", 0.046, 0.899, 0.272], ["H", "2i", 0.081, 0.69, 0.613], ["H", "2i", 0.252, 0.826, 0.453], ["H", "2i", 0.287, 0.077, 0.113], ["H", "2i", 0.325, 0.369, 0.411], ["H", "2i", 0.34, 0.73, 0.847], ["O", "2i", 0.2751, 0.7718, 0.1072], ["O", "2i", 0.3479, 0.012, 0.7776], ["N", "2i", 0.3646, 0.2871, 0.5744], ["N", "2i", 0.3929, 0.1681, 0.7649], ["N", "2i", 0.416, 0.7169, 0.1712], ["N", "2i", 0.4435, 0.521, 0.8368]]}}, "notes_on_the_results": {"notes": ["DFT reaches this structure both by itself and after a learned potential has taken the relaxation's first steps. No distortion of lower symmetry was looked for, except any that an order of spins or orbitals brings, so the crystal may be unstable against one.", "The strongest bonds, judged by their lengths, form separate C₁₀H₈O₂N₄ groups, and the shortest contact between those is H–H at 2.19 Å. Between atoms other than H it is C–O at 2.99 Å.", "No moments survive from a start with parallel spins.", "The band gap is direct, at the zone-boundary point k = (0, 0, 0.5). The conduction bands are as low at a point near k = (0.03, −0.11, 0.22), to within 0.01 eV. Here k is in the reciprocal axes of the conventional cell."]}, "run_times": {"relaxation_and_ground_state": ["The learned potential PET-MAD, first guess at the structure, which DFT may not use (48 atoms): 27 s on 4 vCPUs (Intel Xeon).", "r²SCAN+rVV10 single point, 2 runs (48 atoms, 24 k-points, spin-polarised): 12 to 25 s each on 16 vCPUs (Intel Xeon).", "r²SCAN+rVV10 relaxation, 4 runs (48 atoms): from 13 s (24 k-points, 2 steps) to 49 s (96 k-points, 2 steps) on 16 vCPUs (Intel Xeon), summing to 2.2 min.", "r²SCAN+rVV10 single point with band energies, 3 runs (48 atoms, 24 k-points): from 11 s (bands at 15 k-points) to 23 s (bands at 92 k-points) on 16 vCPUs (Intel Xeon), summing to 51 s.", "Together these used 61 vCPU-minutes."]}}